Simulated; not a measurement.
{"formula": "NaIF6", "space_group": "R-3", "property": "effective masses", "method": {"name": "r²SCAN without spin–orbit coupling or phonons, as the bare bands' conductivity masses, averaged over each edge's carriers at 300 K", "program": "The DFT code and BoltzTraP2 26.3.1"}, "notes": ["A carrier's mass is the harmonic mean over directions.", "The distance to the next band is the least at one k-point, among the states within 0.1 eV of the edge.", "Spin–orbit coupling on its heavy atoms can change the masses markedly.", "Coordinates of k are in the reciprocal axes of the conventional cell.", "The remaining notes are on the crystal's structure and ground state.", "The gap of a halide in r²SCAN is typically 25 to 35% too narrow, by our tests.", "With spin–orbit coupling a gap in r²SCAN is usually too narrow, so it needn't be nearer the real one than the gap without."], "caution": "Some of these results are doubtful; see the notes after them.", "values": {"electron_mass_mₑ": 4.0, "electron_masses_by_direction_mₑ": {"in the ab plane": 4.3, "along c": 3.4}, "electron_density_of_states_mass_mₑ": 8.4, "effective_density_of_conduction_states_at_300_K_per_cm3": 6.1e+20, "conduction_bottom_at": "zone-boundary point k = (0, 0, 1.5)", "distance_to_the_next_conduction_band_eV": 0.11, "hole_mass_mₑ": 16, "hole_masses_by_direction_mₑ": {"in the ab plane": 22, "along c": 10}, "hole_density_of_states_mass_mₑ": 31, "effective_density_of_valence_states_at_300_K_per_cm3": 4.4e+21, "valence_top_at": "near k = (0.22, 0.19, 1.44)", "distance_to_the_next_valence_band_eV": 2.35}, "structure": {"cell": {"a": 5.365, "c": 15.342}, "sites": [["Na", "3a", 0, 0, 0], ["I", "3b", 0, 0, 0.5], ["F", "18f", 0.0226, 0.3739, 0.2426]], "relaxed_in": "r²SCAN", "starting_structure": "a calculated one, made by putting other elements into a structure from the Materials Project or the Crystallography Open Database and relaxing it with the learned potential PET-OMat"}, "ground_state": {"method": "r²SCAN", "program": "dft", "energy_above_hull_meV_per_atom": 31, "magnetic_order": "none"}, "notes_on_the_results": {"on_the_method": {"known_error": "We have no test on bands as narrow as its electrons' and holes', whose masses depend strongly on the functional, and whose real carriers often hop as small polarons."}}, "run_times": {"this_property": ["r²SCAN single point with band energies, 3 runs (8 atoms, 81 k-points): from 4 s (bands at 1 k-point) to 10 s (bands at 74 k-points) on 4 vCPUs (Intel Xeon), summing to 21 s.", "r²SCAN single point with band energies, 3 runs (8 atoms, 81 k-points): from 6 s (bands at 320 k-points) to 10 s (bands at 304 k-points) on 16 vCPUs, summing to 24 s.", "BoltzTraP2, band interpolation and Boltzmann transport (8 atoms, 4 bands, 355 irreducible k-points): 7 s on 4 vCPUs (AMD EPYC).", "Together these used 8.3 vCPU-minutes."]}}